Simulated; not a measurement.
{"material": "amorphous Ta₀.₈Zr₀.₂O₂.₄ on SiGe₃", "family": "amorphous insulators on silicon, germanium and other cubic channels", "design": {"channel": "SiGe3", "host": "Ta", "guest": "Zr", "share": 0.2, "nitrogen": 0}, "what": "one cell of amorphous Ta₀.₈Zr₀.₂O₂.₄", "formula": "Ta24Zr6O72", "method": "Quenched from the melt with the learned potential PET-MAD, which also gave the vibrations, and relaxed with its cell in r²SCAN (our DFT code). The gap with vibrations is from one snapshot, so its difference from the gap at rest is noisy. A gap is at Γ. It passes over one filled level for every 20 anions, and up to as many empty ones that are spread over fewer than ten atoms. The optical permittivity is from r²SCAN in VASP.", "check_against_measurements": {"summary": "This method failed its check, against internal photoemission from one group on 12 channels and photoemission from seven groups on silicon. Between channels, a change in the insulator's conduction edge over the channel's valence edge was 0.68 eV off (root mean square), where 0.5 was allowed and predicting no change gives 0.70. A change of insulator was 0.69 eV off for electrons, against 0.64, and 0.87 for holes, against 0.92. Without silica, both were about twice as far off as predicting no change. Against internal photoemission, the conduction edges of insulators other than silica lay 0.5 eV too low on silicon, on average, and 0.5 eV too high on germanium. Barriers for holes were 0.7 eV too high on average, and Al₂O₃'s and HfO₂'s on silicon 0.9 to 2.3 eV too high. Nine of the alloy channels weren't compared, SiGe among them. The channel's gap, which the barrier for electrons subtracts, is unchecked, as are the density, the permittivity and the bonds.", "properties": {}}, "caveats": ["By our own rule, a cell is partly crystallised if its cations' strongest Bragg peak is over half a perfect crystal's. Glassy ones have 0.15 to 0.4 of it, and some lie between.", "The hybrid's gaps of these glasses can miss those of real films by about 2 eV either way. Silica's is 9.9 eV against a measured 8.9 (Afanas'ev and Stesmans, 2000)."], "quench_ps": 13.8, "partly_crystallised": false, "density_g_cm3": 6.505, "optical_permittivity_zz": 3.984, "gap_ev": {"r2scan": 4.021, "hse06": 5.082, "dielectric_dependent_pbe0": 5.86, "dielectric_dependent_pbe0_with_vibrations": 5.238}, "cations": {"Ta": {"anions_around": 5.667, "median_bond_angstrom": 1.954}, "Zr": {"anions_around": 6.167, "median_bond_angstrom": 2.077}}, "largest_force_left_ev_angstrom": 0.032, "structure_from_learned_potential": {"lattice_angstrom": [[11.737, 0.0, 0.0], [0.0, 11.737, 0.0], [0.0, 0.0, 11.737]], "sites_fractional": [["O", 0.2658, 0.3547, 0.91], ["Ta", 0.7819, 0.5369, 0.1193], ["Ta", 0.3228, 0.0368, 0.8956], ["Ta", 0.4575, 0.6582, 0.0589], ["O", 0.8206, 0.6033, 0.5048], ["O", 0.9904, 0.4642, 0.596], ["O", 0.5298, 0.2245, 0.2349], ["Ta", 0.9509, 0.6272, 0.6206], ["Ta", 0.329, 0.423, 0.4659], ["O", 0.1538, 0.42, 0.1437], ["O", 0.3865, 0.3804, 0.1145], ["O", 0.3162, 0.1594, 0.7976], ["Ta", 0.0691, 0.9575, 0.3695], ["Zr", 0.4179, 0.6103, 0.7835], ["O", 0.7035, 0.2872, 0.8291], ["O", 0.9748, 0.3145, 0.3338], ["O", 0.2197, 0.1079, 0.0186], ["O", 0.8056, 0.1864, 0.1851], ["Ta", 0.994, 0.3462, 0.6999], ["O", 0.8141, 0.001, 0.5948], ["Zr", 0.5375, 0.8784, 0.744], ["Ta", 0.8613, 0.9211, 0.9665], ["O", 0.1031, 0.874, 0.7041], ["O", 0.4733, 0.323, 0.7696], ["O", 0.4006, 0.0158, 0.244], ["O", 0.3094, 0.6122, 0.1043], ["O", 0.7008, 0.3944, 0.1569], ["O", 0.7789, 0.7917, 0.9389], ["O", 0.916, 0.9589, 0.8131], ["Ta", 0.7013, 0.6542, 0.8446], ["O", 0.9025, 0.2224, 0.6562], ["O", 0.2791, 0.7085, 0.8201], ["Zr", 0.4389, 0.7034, 0.4862], ["O", 0.0244, 0.6868, 0.5009], ["O", 0.433, 0.0341, 0.0082], ["O", 0.0163, 0.5787, 0.3052], ["O", 0.6857, 0.0404, 0.3853], ["Ta", 0.5055, 0.0928, 0.1493], ["O", 0.5901, 0.6354, 0.4647], ["O", 0.5872, 0.9287, 0.5896], ["O", 0.383, 0.9301, 0.7943], ["O", 0.5475, 0.4351, 0.5675], ["Ta", 0.6624, 0.1488, 0.8984], ["O", 0.6306, 0.0071, 0.1751], ["O", 0.6357, 0.2206, 0.6237], ["O", 0.8297, 0.9283, 0.1363], ["Ta", 0.0666, 0.4352, 0.275], ["O", 0.519, 0.7197, 0.9069], ["O", 0.6916, 0.5843, 0.9948], ["Ta", 0.1488, 0.7938, 0.8307], ["O", 0.7908, 0.2356, 0.4109], ["O", 0.3192, 0.4844, 0.7336], ["Zr", 0.5222, 0.3952, 0.2086], ["O", 0.7107, 0.4298, 0.3635], ["O", 0.4492, 0.7414, 0.6553], ["O", 0.0245, 0.7459, 0.922], ["O", 0.576, 0.1914, 0.019], ["O", 0.5419, 0.5669, 0.1569], ["O", 0.8886, 0.7832, 0.646], ["Ta", 0.1455, 0.9919, 0.0935], ["O", 0.782, 0.0644, 0.9608], ["O", 0.2261, 0.9213, 0.3729], ["O", 0.7938, 0.6405, 0.2357], ["O", 0.1415, 0.5408, 0.95], ["O", 0.0094, 0.9538, 0.0256], ["Ta", 0.9448, 0.9261, 0.6572], ["Ta", 0.2733, 0.463, 0.0314], ["Ta", 0.643, 0.9014, 0.4452], ["O", 0.5957, 0.0359, 0.8121], ["O", 0.2298, 0.8688, 0.1517], ["O", 0.2027, 0.9172, 0.9234], ["Ta", 0.682, 0.5052, 0.4992], ["O", 0.6006, 0.5391, 0.7736], ["O", 0.0344, 0.9796, 0.5252], ["Ta", 0.3066, 0.3245, 0.7549], ["O", 0.91, 0.5709, 0.025], ["Ta", 0.6141, 0.362, 0.7036], ["O", 0.3348, 0.7245, 0.3517], ["O", 0.912, 0.03, 0.3387], ["Ta", 0.8168, 0.3207, 0.2771], ["O", 0.4067, 0.5361, 0.9415], ["O", 0.8441, 0.6056, 0.7883], ["Ta", 0.3471, 0.8589, 0.2664], ["O", 0.7679, 0.8138, 0.4068], ["O", 0.9047, 0.4313, 0.185], ["O", 0.1031, 0.0528, 0.234], ["O", 0.3415, 0.5675, 0.5234], ["O", 0.6707, 0.7737, 0.7455], ["O", 0.4435, 0.7954, 0.1435], ["Zr", 0.9012, 0.6984, 0.3648], ["O", 0.1412, 0.2985, 0.7102], ["O", 0.0062, 0.825, 0.3158], ["O", 0.4429, 0.4155, 0.3572], ["Ta", 0.7895, 0.0372, 0.2426], ["Zr", 0.7759, 0.1613, 0.5572], ["Ta", 0.0013, 0.578, 0.8954], ["O", 0.7527, 0.4264, 0.6252], ["O", 0.0622, 0.6378, 0.7415], ["O", 0.3251, 0.3141, 0.5787], ["O", 0.1901, 0.4173, 0.3847], ["O", 0.968, 0.4193, 0.837], ["O", 0.5054, 0.8507, 0.3822]]}, "structure_after_r2scan": {"lattice_angstrom": [[10.904, -0.258, -0.197], [-0.258, 12.26, -0.188], [-0.197, -0.188, 11.55]], "sites_fractional": [["O", 0.2807, 0.3527, 0.8965], ["Ta", 0.7558, 0.5441, 0.1277], ["Ta", 0.3404, 0.0247, 0.8838], ["Ta", 0.4857, 0.6518, 0.0466], ["O", 0.8276, 0.5936, 0.508], ["O", 0.0025, 0.4827, 0.5979], ["O", 0.4842, 0.2291, 0.236], ["Ta", 0.9626, 0.6392, 0.6263], ["Ta", 0.3363, 0.4261, 0.5103], ["O", 0.1631, 0.4288, 0.1558], ["O", 0.3876, 0.382, 0.1125], ["O", 0.2809, 0.1384, 0.7959], ["Ta", 0.0876, 0.9715, 0.3868], ["Zr", 0.4125, 0.5899, 0.756], ["O", 0.7032, 0.2381, 0.8054], ["O", 0.9716, 0.3401, 0.3451], ["O", 0.2899, 0.0997, 0.0389], ["O", 0.8418, 0.2045, 0.162], ["Ta", 0.962, 0.3657, 0.6871], ["O", 0.7901, 0.9794, 0.5779], ["Zr", 0.5152, 0.863, 0.7548], ["Ta", 0.8677, 0.9468, 0.9758], ["O", 0.0973, 0.8635, 0.7232], ["O", 0.4743, 0.2749, 0.7467], ["O", 0.3737, 0.9976, 0.2086], ["O", 0.3288, 0.6017, 0.097], ["O", 0.6907, 0.3884, 0.1506], ["O", 0.8144, 0.8052, 0.9614], ["O", 0.9125, 0.9766, 0.814], ["Ta", 0.7037, 0.6917, 0.849], ["O", 0.8953, 0.2292, 0.6179], ["O", 0.2919, 0.6838, 0.846], ["Zr", 0.4447, 0.7188, 0.4979], ["O", 0.047, 0.699, 0.5106], ["O", 0.4855, 0.0092, 0.9782], ["O", 0.0435, 0.6026, 0.3028], ["O", 0.6864, 0.0235, 0.3772], ["Ta", 0.4706, 0.1108, 0.1333], ["O", 0.586, 0.6227, 0.4785], ["O", 0.5559, 0.8659, 0.582], ["O", 0.3314, 0.8976, 0.7835], ["O", 0.5388, 0.4134, 0.5766], ["Ta", 0.6136, 0.1306, 0.8874], ["O", 0.624, 0.0636, 0.1726], ["O", 0.6408, 0.1848, 0.5676], ["O", 0.8357, 0.965, 0.1441], ["Ta", 0.0773, 0.4576, 0.2859], ["O", 0.5241, 0.7431, 0.9031], ["O", 0.6668, 0.621, 0.9986], ["Ta", 0.1794, 0.7888, 0.8433], ["O", 0.7533, 0.2184, 0.3616], ["O", 0.3265, 0.4465, 0.6996], ["Zr", 0.5144, 0.395, 0.2315], ["O", 0.6979, 0.4269, 0.3685], ["O", 0.4208, 0.7376, 0.6728], ["O", 0.0616, 0.7358, 0.9469], ["O", 0.5366, 0.2069, 0.0028], ["O", 0.5668, 0.5586, 0.1639], ["O", 0.8833, 0.7843, 0.6355], ["Ta", 0.1866, 0.9867, 0.1147], ["O", 0.7392, 0.0491, 0.947], ["O", 0.244, 0.9224, 0.3953], ["O", 0.797, 0.6456, 0.2407], ["O", 0.1304, 0.5176, 0.9534], ["O", 0.0319, 0.9826, 0.0313], ["Ta", 0.9483, 0.9227, 0.6659], ["Ta", 0.2802, 0.4619, 0.0222], ["Ta", 0.6662, 0.8971, 0.4604], ["O", 0.5149, 0.0411, 0.777], ["O", 0.2098, 0.8462, 0.1703], ["O", 0.2278, 0.9138, 0.9554], ["Ta", 0.6776, 0.5001, 0.5091], ["O", 0.6023, 0.5942, 0.7505], ["O", 0.0396, 0.9951, 0.5468], ["Ta", 0.2905, 0.2916, 0.7442], ["O", 0.8827, 0.5742, 0.0181], ["Ta", 0.6219, 0.2981, 0.6685], ["O", 0.3255, 0.7184, 0.3586], ["O", 0.9169, 0.0683, 0.3664], ["Ta", 0.8167, 0.3282, 0.2621], ["O", 0.4267, 0.5326, 0.9282], ["O", 0.8502, 0.6334, 0.7869], ["Ta", 0.3602, 0.8377, 0.2672], ["O", 0.7694, 0.7967, 0.4127], ["O", 0.9001, 0.4569, 0.1938], ["O", 0.1234, 0.053, 0.249], ["O", 0.3616, 0.5788, 0.5555], ["O", 0.6897, 0.8216, 0.7711], ["O", 0.4554, 0.7785, 0.1442], ["Zr", 0.9212, 0.7049, 0.3689], ["O", 0.1133, 0.3062, 0.7164], ["O", 0.0009, 0.8487, 0.3314], ["O", 0.4322, 0.4247, 0.3771], ["Ta", 0.7892, 0.0758, 0.2416], ["Zr", 0.8088, 0.1316, 0.504], ["Ta", 0.9944, 0.5869, 0.9015], ["O", 0.759, 0.4086, 0.6328], ["O", 0.0803, 0.6461, 0.7524], ["O", 0.3022, 0.2856, 0.5693], ["O", 0.1919, 0.4426, 0.4153], ["O", 0.938, 0.4385, 0.8258], ["O", 0.5141, 0.8498, 0.3703]]}, "run_times": ["r²SCAN and HSE06 on the channel's crystal in our DFT code (8 atoms): 227 s on 16 vCPUs (AMD EPYC).", "melt, quench and vibrations of the glass with PET-MAD, 6 runs (102 atoms): 1,715 to 2,335 s each on 4 vCPUs (AMD EPYC).", "r²SCAN relaxation of the glass in our DFT code, 6 runs (102 atoms): 155 to 706 s each on 16 vCPUs (AMD EPYC, Intel Xeon).", "levels of the glass in our DFT code, once with HSE06 and twice with dielectric-dependent PBE0, 6 runs (102 atoms): 249 to 494 s each on 16 vCPUs (AMD EPYC, Intel Xeon).", "melt and quench of the insulator on the channel with PET-MAD, 10 runs (223 atoms): 534 to 1,314 s each on 16 vCPUs (AMD EPYC, Intel Xeon).", "r²SCAN relaxation of the stack in our DFT code, 10 runs (223 atoms): 188 to 430 s each on 16 vCPUs (AMD EPYC, Intel Xeon)."]}